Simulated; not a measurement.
{"formula": "LaMo6Se8", "space_group": "R-3", "property": "Bader charges", "method": {"name": "r²SCAN, with Bader's analysis of the density", "program": "our DFT code", "known_error": "In our tests on over 100 crystals, our DFT code's and VASP's mean charges of an element differed by 0.01 e in the median, and by about 0.3 e at most, in perchlorates, where our DFT code's match a calculation with all the electrons."}, "notes": ["Sites are numbered by element in the order of the structure's list, and are given only where an element's atoms differ by 0.05 e or more.", "A Bader charge is not an oxidation state: in a salt it's usually smaller, and in an alloy it also counts how the atoms share the space.", "Our own script averages the atoms' charges, and gives any maximum of the density on a bond between two like atoms of a non-metal or metalloid to those atoms.", "Electrons between the atoms, as in an electride, count as an atom's unless the density has a maximum there."], "caution": "The crystal's structure or ground state is in some doubt; see the notes after the results.", "structure": {"cell": {"a": 9.575, "c": 12.071}, "sites": [["La", "3a", 0, 0, 0], ["Mo", "18f", 0.0149, 0.1671, 0.4086], ["Se", "6c", 0, 0, 0.2431], ["Se", "18f", 0.0001, 0.6285, 0.7491]], "relaxed_in": "r²SCAN", "starting_structure": "a calculated one from the Materials Project"}, "values": {"mean_charges_e": {"La": 1.89, "Mo": 0.82, "Se": -0.85}, "charges_of_unlike_sites_e": {"Se1": -0.79, "Se2": -0.87}, "mean_basin_volumes_Å3": {"La": 22.2, "Mo": 14.3, "Se": 26.5}}, "ground_state": {"method": "r²SCAN", "program": "our DFT code", "energy_above_hull_meV_per_atom": 0, "magnetic_order": "ferromagnetic", "kind_of_order_is_decided_in_this_method": false}, "notes_on_the_results": {"notes": ["The remaining notes are on the crystal's structure and ground state.", "The magnetic order is undecided, since the lowest states are too close to rank with confidence. DFT often gives a metal weak moments that the real one lacks, so this one's may not be real.", "The ground state's Fermi level lies about 0.2 eV below a gap of about 0.9 eV, with 1 hole between them for every 15 atoms."]}, "run_times": {"this_property": ["Our DFT code, r²SCAN single point with Bader charges (15 atoms, 320 k-points, spin-polarised): 51 s on 16 vCPUs (AMD EPYC)."]}}